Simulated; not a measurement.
{"material": "Fm-3m TiC(100) on Pnma GeSe(100)", "family": "metals on semiconductors and insulators", "design": {"substrate": "GeSe", "film": "TiC", "fit": 1}, "method": "One abrupt interface between two stoichiometric slabs in vacuum, at 0 K, with the film strained to the substrate. Indices are on the axes of each space group's standard setting. Each crystal was relaxed beforehand in r²SCAN+rVV10 in VASP. The learned potential PET-MAD ranked its faces and endings, and with D3 chose the arrangement, and but for magnetic metals and some other magnets set the film's thinning and inner displacements and each slab's far face, which DFT holds as they are. r²SCAN+rVV10 in our DFT code (PAW, 480 eV, dipole correction) relaxed up to 6 Å on each side of the interface, and the same atoms of each slab alone, for up to three pairs of endings. The values are those of the pair with the highest work of separation less the cost of its two cuts, which is the potential's less what the bare slabs gain in DFT. Band edges are those of the unstrained bulk crystals in HSE06, plus any spin–orbit shift from r²SCAN in VASP, lined up by the atoms' potentials in each slab's middle, and followed to the interface along any field there.", "check_against_measurements": {"summary": "The barriers were compared with published measurements on 249 pairs, whatever face was measured and with a pair's two barriers related by its measured gap, and were 0.45 eV off for electrons and 0.53 for holes (root mean square), with the largest misses on wide gaps. Their differences between two substrates under one metal beat predicting none, though for electrons only narrowly without the gaps of over 5 eV, but those between two metals on one substrate didn't: they were 0.44 eV off against 0.38, though 70% of those measured at 0.2 eV or more had the right sign. The works were compared with those of 62 pairs, mostly from liquid drops on ceramics or glass and then raised by 28% (the median by which the solid metals' calculated surface energies exceed their liquids' measured surface tensions), and were 0.76 J/m² too high on average, most of all on nitrides, SiC and diamond, and their differences were worse than predicting none (1.04 against 0.54 J/m²). The dipole is unchecked. Where two metals' barriers were calculated to differ by 0.65 eV or more, the measured difference was typically a third of that, so a ranking of metals is the calculation's, and may not hold in real contacts. The 25 electron barriers that were calculated at 0.6 eV or less, with 1.5 eV or more for holes, were 0.5 eV too low on average. About a fifth of the library was added after this comparison: most of its magnets, ordered alloys and semimetals, every crystal of over 24 atoms, and those with Pr, Nd or a noble gas. Eleven electron barriers with those metals, seven of them Cr's, were then 0.77 eV off, or 0.43 without Cr on BN, which was 2.2 eV too low. Three more were stopped unfinished.", "properties": {"electron barrier": {"bar": "missed, with an error in a change of substrate of 0.63 eV, against a bar of 0.40 and 1.31 for predicting no change", "least_change_taken_as_resolved": "0.65 eV"}, "hole barrier": {"bar": "missed, with an error in a change of substrate of 0.80 eV, against a bar of 0.40 and 1.71 for predicting no change", "least_change_taken_as_resolved": "0.8 eV"}}, "failed": {"a barrier's change between two metals on one substrate": "an error of 0.44 eV, against a bar of 0.40 and 0.38 for predicting no change", "work of separation": "an error in a change of 1.04 J/m², against a bar of 0.45 and 0.54 for predicting no change"}}, "warnings": ["Nothing tests how far the two crystals would react in time, or whether this interface could be grown. Other faces, endings or oxygen contents can give very different values."], "caution": "Some of these results are doubtful; see the notes after them.", "substrate": {"formula": "GeSe", "space_group": "Pnma", "lattice_lengths_A": [10.904, 3.785, 4.571], "face": "(100)", "cells_in_the_ending": 1, "outer_planes_before_relaxing": "GeSe, GeSe at 2.6 Å", "on_the_relaxed_bare_face": "each element's outermost atom lies at a depth of 0.0 Å for Ge and 0.2 Å for Se", "hse06_gap_eV": 1.33, "r2scan_rvv10_gap_without_spin_orbit_coupling_eV": 1.04, "spin_orbit_coupling_included": true, "bare_ionisation_energy_eV": 4.97, "bare_electron_affinity_eV": 3.63}, "film": {"formula": "TiC", "space_group": "Fm-3m", "lattice_lengths_A": [4.326, 4.326, 4.326], "face": "(100)", "cells_in_the_ending": 1, "outer_planes_before_relaxing": "TiC, TiC at 2.2 Å", "on_the_relaxed_bare_face": "each element's outermost atom lies at a depth of 0.0 Å for C and 0.1 Å for Ti", "note": "The lattice lengths are the unstrained crystal's, and the bare levels the strained film's.", "bare_work_function_eV": 4.53}, "fit": "10 cells of TiC(100) on 5 of GeSe(100), with [011] along [011], in 86.5 Å² and 220 atoms; the film is strained by −2.8% and −4.9% in the plane and +2.0% along its normal", "values": {"electron_barrier_eV": 0.82, "hole_barrier_eV": 0.51, "work_of_separation_J_per_m2": 0.73, "shortest_distance_across_A": 2.81, "interface_dipole_eV": 0.08}, "standard_errors": {}, "definitions": {"electron_barrier_eV": "The substrate's conduction edge less the Fermi level.", "hole_barrier_eV": "The Fermi level less the substrate's valence edge.", "work_of_separation_J_per_m2": "The energy to part the interface into two relaxed slabs, with the film still strained.", "shortest_distance_across_A": "The shortest distance between an atom of the substrate and one of the film.", "interface_dipole_eV": "How far joining raises the film's levels against the substrate's, from where a common vacuum level puts them."}, "search": ["the learned potential PET-MAD, with D3's dispersion, relaxed 32 placings, and has a work of separation of 0.84 J/m² for this one", "GeSe ends, before relaxing and in one cell of its face, in GeSe, GeSe at 2.6 Å", "TiC ends, before relaxing and in one cell of its face, in TiC, TiC at 2.2 Å"], "other_endings": [], "bonding": "shortest distance across 2.81 Å (Ti–Ge, the film's atom first); contacts within 1.17 times their covalent radii and 0.7 Å of both atoms' shortest: Ti–Ge 5.8 per nm² at 2.81–3.18 Å, Ti–Se 5.8 per nm² at 3.00–3.27 Å", "structure": {"cell_A": [[3.785, 4.571, 0.0], [-11.356, 9.142, 0.0], [0.0, 0.0, 51.84]], "symbols": "Ge Se Se Ge Ge Se Se Ge Ge Se Se Ge Ge Se Se Ge Ge Se Se Ge Ge Se Se Ge Ge Se Se Ge Ge Se Se Ge Ge Se Se Ge Ge Se Se Ge Ge Se Se Ge Ge Se Se Ge Ge Se Se Ge Ge Se Se Ge Ge Se Se Ge Ge Se Se Ge Ge Se Se Ge Ge Se Se Ge Ge Se Se Ge Ge Se Se Ge Ge Se Se Ge Ge Se Se Ge Ge Se Se Ge Ge Se Se Ge Ge Se Se Ge Ti C Ti C Ti C Ti C Ti C Ti C Ti C Ti C Ti C Ti C Ti C Ti C Ti C Ti C Ti C Ti C Ti C Ti C Ti C Ti C Ti C Ti C Ti C Ti C Ti C Ti C Ti C Ti C Ti C Ti C Ti C Ti C Ti C Ti C Ti C Ti C Ti C Ti C Ti C Ti C Ti C Ti C Ti C Ti C Ti C Ti C Ti C Ti C Ti C Ti C Ti C Ti C Ti C Ti C Ti C Ti C Ti C Ti C Ti C Ti C", "substrate_atoms": 100, "positions_from_the_learned_potential_A": [[-8.52, 7.39, 6.74], [-10.41, 9.11, 6.95], [-4.73, 11.4, 9.21], [-6.63, 9.69, 9.43], [-8.52, 8.61, 12.26], [-6.62, 11.48, 12.53], [-4.73, 9.19, 14.75], [-6.62, 10.9, 15.02], [-8.52, 7.39, 17.71], [-10.41, 9.09, 17.98], [-4.73, 11.38, 20.21], [-6.62, 9.67, 20.47], [-8.52, 8.61, 23.16], [-6.62, 11.48, 23.43], [-4.73, 9.19, 25.66], [-6.62, 10.9, 25.93], [-8.63, 7.41, 28.75], [-10.19, 9.47, 29.0], [-4.92, 11.2, 31.29], [-7.12, 9.91, 31.88], [-0.95, 7.39, 6.74], [-2.84, 9.11, 6.95], [-0.95, 6.83, 9.21], [-2.84, 5.12, 9.43], [-4.73, 4.04, 12.26], [-2.84, 6.91, 12.53], [-0.95, 4.62, 14.75], [-2.84, 6.33, 15.02], [-0.95, 7.39, 17.71], [-2.84, 9.09, 17.98], [-0.95, 6.81, 20.21], [-2.84, 5.1, 20.47], [-4.73, 4.04, 23.16], [-2.84, 6.91, 23.43], [-0.95, 4.62, 25.66], [-2.84, 6.33, 25.93], [-1.03, 7.49, 28.67], [-3.04, 9.01, 28.98], [-1.02, 6.89, 31.23], [-2.93, 5.2, 31.5], [-4.74, 7.39, 6.74], [-6.63, 9.11, 6.95], [-4.73, 6.83, 9.21], [-2.84, 9.69, 9.43], [-4.73, 8.61, 12.26], [-6.62, 6.91, 12.53], [-4.73, 4.62, 14.75], [-6.62, 6.33, 15.02], [-4.73, 7.39, 17.71], [-6.62, 9.09, 17.98], [-4.73, 6.81, 20.21], [-2.84, 9.67, 20.47], [-4.73, 8.61, 23.16], [-6.62, 6.91, 23.43], [-4.73, 4.62, 25.66], [-6.62, 6.33, 25.93], [-4.95, 7.31, 28.63], [-6.73, 8.94, 28.92], [-4.97, 6.6, 31.24], [-3.1, 9.54, 31.51], [-8.52, 11.96, 6.74], [0.94, 4.54, 6.95], [-8.52, 11.4, 9.21], [-10.41, 9.69, 9.43], [2.84, 4.04, 12.26], [0.95, 2.34, 12.53], [-8.52, 9.19, 14.75], [0.95, 1.75, 15.02], [-8.52, 11.96, 17.71], [0.95, 4.52, 17.98], [-8.52, 11.38, 20.21], [-10.41, 9.67, 20.47], [2.84, 4.04, 23.16], [0.95, 2.34, 23.43], [-8.52, 9.19, 25.66], [0.95, 1.75, 25.93], [-8.32, 12.4, 28.69], [1.05, 4.87, 28.98], [-8.4, 11.99, 31.18], [-10.26, 10.24, 31.45], [-0.95, 2.82, 6.74], [-2.84, 4.54, 6.95], [-0.95, 2.26, 9.21], [0.94, 5.12, 9.43], [-0.95, 4.04, 12.26], [-2.84, 2.34, 12.53], [2.84, 4.62, 14.75], [0.95, 6.33, 15.02], [-0.95, 2.82, 17.71], [-2.84, 4.52, 17.98], [-0.95, 2.23, 20.21], [0.95, 5.1, 20.47], [-0.95, 4.04, 23.16], [-2.84, 2.34, 23.43], [2.84, 4.62, 25.66], [0.95, 6.33, 25.93], [-0.85, 3.13, 28.68], [-2.88, 4.62, 28.98], [-0.85, 2.6, 31.22], [1.02, 5.47, 31.48], [1.53, 2.99, 44.98], [-0.56, 2.76, 45.1], [-0.56, 2.76, 42.84], [1.52, 2.99, 42.87], [1.52, 2.99, 40.67], [-0.56, 2.76, 40.68], [-0.56, 2.76, 38.48], [1.52, 2.99, 38.48], [1.52, 2.98, 36.29], [-0.57, 2.76, 36.27], [-0.57, 2.76, 34.12], [1.51, 2.98, 34.09], [-7.56, 10.31, 44.98], [-9.64, 10.08, 45.1], [-9.64, 10.08, 42.84], [-7.56, 10.31, 42.87], [-7.56, 10.31, 40.67], [-9.64, 10.08, 40.68], [-9.64, 10.08, 38.48], [-7.56, 10.31, 38.47], [-7.56, 10.31, 36.31], [-9.64, 10.07, 36.27], [-9.66, 10.05, 34.16], [-7.54, 10.31, 33.93], [-5.29, 8.48, 44.98], [-7.37, 8.25, 45.1], [-7.37, 8.25, 42.84], [-5.29, 8.48, 42.87], [-5.29, 8.48, 40.67], [-7.37, 8.25, 40.68], [-7.37, 8.25, 38.48], [-5.29, 8.48, 38.48], [-5.28, 8.48, 36.29], [-7.37, 8.26, 36.27], [-7.36, 8.23, 34.18], [-5.28, 8.5, 34.1], [-3.02, 6.65, 44.98], [-5.1, 6.42, 45.1], [-5.1, 6.42, 42.84], [-3.02, 6.65, 42.87], [-3.02, 6.65, 40.67], [-5.1, 6.42, 40.68], [-5.1, 6.42, 38.48], [-3.02, 6.65, 38.47], [-3.02, 6.65, 36.3], [-5.09, 6.43, 36.27], [-5.09, 6.43, 34.1], [-3.01, 6.65, 34.06], [-0.75, 4.82, 44.98], [-2.83, 4.59, 45.1], [-2.83, 4.59, 42.84], [-0.75, 4.82, 42.87], [-0.75, 4.82, 40.67], [-2.83, 4.59, 40.68], [-2.83, 4.59, 38.48], [-0.75, 4.82, 38.48], [-0.75, 4.82, 36.3], [-2.83, 4.59, 36.28], [-2.83, 4.58, 34.17], [-0.76, 4.82, 34.09], [-0.37, 0.71, 44.98], [1.34, 5.05, 45.1], [1.34, 5.05, 42.84], [-0.37, 0.71, 42.87], [-0.37, 0.71, 40.67], [1.34, 5.05, 40.68], [1.33, 5.05, 38.48], [-0.37, 0.7, 38.47], [-0.38, 0.7, 36.3], [1.33, 5.04, 36.28], [1.32, 5.03, 34.18], [-0.39, 0.69, 34.07], [-9.45, 8.02, 44.98], [-7.75, 12.36, 45.1], [-7.75, 12.36, 42.84], [-9.45, 8.02, 42.87], [-9.45, 8.02, 40.67], [-7.75, 12.36, 40.68], [-7.75, 12.36, 38.48], [-9.45, 8.02, 38.48], [-9.46, 8.02, 36.3], [-7.76, 12.35, 36.26], [-7.76, 12.37, 34.11], [-9.46, 8.03, 34.14], [-7.18, 6.19, 44.98], [-5.48, 10.54, 45.1], [-5.48, 10.53, 42.84], [-7.18, 6.19, 42.87], [-7.18, 6.19, 40.67], [-5.48, 10.53, 40.68], [-5.48, 10.54, 38.48], [-7.18, 6.19, 38.47], [-7.17, 6.19, 36.3], [-5.48, 10.54, 36.27], [-5.44, 10.55, 34.16], [-7.16, 6.2, 34.07], [-4.91, 4.36, 44.98], [-3.21, 8.71, 45.1], [-3.21, 8.71, 42.84], [-4.91, 4.36, 42.87], [-4.91, 4.36, 40.67], [-3.21, 8.71, 40.68], [-3.2, 8.71, 38.48], [-4.91, 4.36, 38.48], [-4.91, 4.37, 36.29], [-3.2, 8.71, 36.28], [-3.19, 8.71, 34.16], [-4.9, 4.37, 34.1], [-2.64, 2.54, 44.98], [-0.93, 6.88, 45.1], [-0.94, 6.88, 42.84], [-2.64, 2.53, 42.87], [-2.64, 2.53, 40.67], [-0.94, 6.88, 40.68], [-0.94, 6.88, 38.48], [-2.64, 2.53, 38.48], [-2.65, 2.53, 36.3], [-0.94, 6.88, 36.27], [-0.93, 6.88, 34.11], [-2.65, 2.53, 34.07]], "relaxed_positions_A": [[-8.52, 7.39, 6.74], [-10.41, 9.11, 6.95], [-4.73, 11.4, 9.21], [-6.63, 9.69, 9.43], [-8.52, 8.61, 12.26], [-6.62, 11.48, 12.53], [-4.73, 9.19, 14.75], [-6.62, 10.9, 15.02], [-8.52, 7.39, 17.71], [-10.41, 9.09, 17.98], [-4.73, 11.38, 20.21], [-6.62, 9.67, 20.47], [-8.52, 8.61, 23.16], [-6.62, 11.48, 23.43], [-4.73, 9.19, 25.66], [-6.62, 10.9, 25.93], [-8.62, 7.36, 28.61], [-10.31, 9.26, 28.9], [-4.88, 11.24, 31.14], [-6.83, 9.64, 31.38], [-0.95, 7.39, 6.74], [-2.84, 9.11, 6.95], [-0.95, 6.83, 9.21], [-2.84, 5.12, 9.43], [-4.73, 4.04, 12.26], [-2.84, 6.91, 12.53], [-0.95, 4.62, 14.75], [-2.84, 6.33, 15.02], [-0.95, 7.39, 17.71], [-2.84, 9.09, 17.98], [-0.95, 6.81, 20.21], [-2.84, 5.1, 20.47], [-4.73, 4.04, 23.16], [-2.84, 6.91, 23.43], [-0.95, 4.62, 25.66], [-2.84, 6.33, 25.93], [-0.97, 7.44, 28.64], [-2.96, 9.0, 28.92], [-0.98, 6.89, 31.18], [-2.88, 5.2, 31.46], [-4.74, 7.39, 6.74], [-6.63, 9.11, 6.95], [-4.73, 6.83, 9.21], [-2.84, 9.69, 9.43], [-4.73, 8.61, 12.26], [-6.62, 6.91, 12.53], [-4.73, 4.62, 14.75], [-6.62, 6.33, 15.02], [-4.73, 7.39, 17.71], [-6.62, 9.09, 17.98], [-4.73, 6.81, 20.21], [-2.84, 9.67, 20.47], [-4.73, 8.61, 23.16], [-6.62, 6.91, 23.43], [-4.73, 4.62, 25.66], [-6.62, 6.33, 25.93], [-4.84, 7.3, 28.64], [-6.71, 8.98, 28.84], [-4.91, 6.7, 31.2], [-3.0, 9.58, 31.45], [-8.52, 11.96, 6.74], [0.94, 4.54, 6.95], [-8.52, 11.4, 9.21], [-10.41, 9.69, 9.43], [2.84, 4.04, 12.26], [0.95, 2.34, 12.53], [-8.52, 9.19, 14.75], [0.95, 1.75, 15.02], [-8.52, 11.96, 17.71], [0.95, 4.52, 17.98], [-8.52, 11.38, 20.21], [-10.41, 9.67, 20.47], [2.84, 4.04, 23.16], [0.95, 2.34, 23.43], [-8.52, 9.19, 25.66], [0.95, 1.75, 25.93], [-8.44, 12.18, 28.61], [1.03, 4.74, 28.95], [-8.4, 11.63, 31.08], [-10.33, 9.97, 31.38], [-0.95, 2.82, 6.74], [-2.84, 4.54, 6.95], [-0.95, 2.26, 9.21], [0.94, 5.12, 9.43], [-0.95, 4.04, 12.26], [-2.84, 2.34, 12.53], [2.84, 4.62, 14.75], [0.95, 6.33, 15.02], [-0.95, 2.82, 17.71], [-2.84, 4.52, 17.98], [-0.95, 2.23, 20.21], [0.95, 5.1, 20.47], [-0.95, 4.04, 23.16], [-2.84, 2.34, 23.43], [2.84, 4.62, 25.66], [0.95, 6.33, 25.93], [-0.87, 3.03, 28.64], [-2.87, 4.6, 28.95], [-0.85, 2.49, 31.14], [1.02, 5.37, 31.44], [1.53, 3.0, 45.05], [-0.56, 2.77, 45.17], [-0.56, 2.77, 42.92], [1.52, 3.0, 42.94], [1.53, 3.0, 40.74], [-0.56, 2.77, 40.76], [-0.56, 2.77, 38.55], [1.52, 3.0, 38.54], [1.52, 3.0, 36.37], [-0.56, 2.77, 36.33], [-0.57, 2.76, 34.18], [1.51, 2.99, 34.12], [-7.56, 10.31, 45.05], [-9.64, 10.09, 45.17], [-9.64, 10.09, 42.92], [-7.56, 10.31, 42.94], [-7.56, 10.31, 40.74], [-9.64, 10.08, 40.76], [-9.64, 10.08, 38.56], [-7.56, 10.31, 38.54], [-7.56, 10.31, 36.38], [-9.64, 10.08, 36.34], [-9.66, 10.07, 34.23], [-7.56, 10.32, 34.09], [-5.29, 8.49, 45.05], [-7.37, 8.26, 45.17], [-7.37, 8.26, 42.92], [-5.29, 8.48, 42.94], [-5.29, 8.49, 40.74], [-7.37, 8.26, 40.76], [-7.37, 8.26, 38.55], [-5.29, 8.49, 38.54], [-5.28, 8.49, 36.37], [-7.37, 8.26, 36.33], [-7.36, 8.27, 34.2], [-5.28, 8.51, 34.12], [-3.02, 6.66, 45.05], [-5.1, 6.43, 45.17], [-5.1, 6.43, 42.92], [-3.02, 6.66, 42.94], [-3.02, 6.66, 40.74], [-5.1, 6.43, 40.76], [-5.1, 6.43, 38.55], [-3.02, 6.66, 38.54], [-3.01, 6.66, 36.37], [-5.1, 6.43, 36.33], [-5.09, 6.44, 34.18], [-3.01, 6.66, 34.09], [-0.75, 4.83, 45.05], [-2.83, 4.6, 45.17], [-2.83, 4.6, 42.92], [-0.75, 4.83, 42.94], [-0.75, 4.83, 40.74], [-2.83, 4.6, 40.76], [-2.83, 4.6, 38.55], [-0.75, 4.83, 38.54], [-0.75, 4.83, 36.37], [-2.83, 4.6, 36.34], [-2.83, 4.6, 34.21], [-0.75, 4.82, 34.11], [-0.37, 0.71, 45.05], [1.34, 5.06, 45.17], [1.34, 5.06, 42.92], [-0.37, 0.71, 42.94], [-0.37, 0.71, 40.74], [1.34, 5.06, 40.76], [1.33, 5.06, 38.56], [-0.37, 0.71, 38.54], [-0.37, 0.71, 36.38], [1.33, 5.05, 36.34], [1.33, 5.04, 34.22], [-0.38, 0.7, 34.11], [-9.45, 8.03, 45.05], [-7.75, 12.37, 45.17], [-7.75, 12.37, 42.92], [-9.45, 8.03, 42.94], [-9.45, 8.03, 40.74], [-7.75, 12.37, 40.76], [-7.75, 12.37, 38.55], [-9.45, 8.03, 38.54], [-9.45, 8.03, 36.37], [-7.75, 12.37, 36.34], [-7.76, 12.36, 34.2], [-9.46, 8.03, 34.14], [-7.18, 6.2, 45.05], [-5.48, 10.54, 45.17], [-5.48, 10.54, 42.92], [-7.18, 6.2, 42.94], [-7.18, 6.2, 40.74], [-5.48, 10.54, 40.76], [-5.48, 10.54, 38.55], [-7.18, 6.2, 38.54], [-7.17, 6.2, 36.37], [-5.47, 10.54, 36.34], [-5.47, 10.56, 34.22], [-7.17, 6.22, 34.1], [-4.91, 4.37, 45.05], [-3.21, 8.71, 45.17], [-3.21, 8.71, 42.92], [-4.91, 4.37, 42.94], [-4.91, 4.37, 40.74], [-3.21, 8.71, 40.76], [-3.2, 8.71, 38.55], [-4.91, 4.37, 38.54], [-4.91, 4.37, 36.36], [-3.2, 8.72, 36.33], [-3.2, 8.73, 34.2], [-4.9, 4.38, 34.11], [-2.64, 2.54, 45.05], [-0.93, 6.89, 45.17], [-0.93, 6.89, 42.92], [-2.64, 2.54, 42.94], [-2.64, 2.54, 40.74], [-0.93, 6.88, 40.76], [-0.94, 6.89, 38.55], [-2.64, 2.54, 38.54], [-2.64, 2.54, 36.37], [-0.94, 6.88, 36.33], [-0.93, 6.89, 34.18], [-2.65, 2.53, 34.1]], "largest_force_eV_per_A": 0.042}, "notes_on_the_results": {"known_limit": "Against measurements of liquid metals on crystals with a gap, this method's works of separation did worse than predicting no change. They are those of ideal, clean faces, and can be many times the measured ones, above all on diamond, SiC and nitrides. ", "warnings": ["The calculated cell of GeSe differs in shape from its measured one by over 5%, so the fit and the strains may not be the real crystal's."]}, "run_times": ["structure search with the learned potential PET-MAD and D3 (220 atoms): 286 s on 16 vCPUs (AMD EPYC).", "r²SCAN+rVV10 potentials and edges of a bulk crystal in our DFT code (8 atoms): 7 s on 16 vCPUs (AMD EPYC).", "HSE06 band edges of a bulk crystal in our DFT code (8 atoms): 10 s on 16 vCPUs (AMD EPYC).", "r²SCAN+rVV10 relaxation of a slab in our DFT code, 3 runs (100 to 220 atoms): 280 to 4,355 s each on 16 vCPUs (AMD EPYC, Intel Xeon).", "r²SCAN+rVV10 single point of a slab in our DFT code (220 atoms): 459 s on 60 vCPUs (Intel Xeon).", "r²SCAN+rVV10 single point of a slab in our DFT code, 2 runs (100 to 120 atoms): 112 to 288 s each on 16 vCPUs (Intel Xeon)."]}